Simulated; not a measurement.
{"formula": "PbMoO4", "space_group": "I4_1/a", "property": "the optical frequencies, with the atoms that move in each", "method": {"name": "lattice dynamics at Γ, starting from the crystal as relaxed in AM05", "program": "VASP 6.6.1", "run_in": "AM05", "as_run": ["VASP calculated the vibrations at Γ from displacements in AM05, for the relaxed crystal."], "in_general": "The harmonic frequencies at the zone centre of the primitive cell are calculated in the ground state's own method and magnetic order, for a metal or an insulator. They leave out the longitudinal shift, anharmonicity and the rest of the zone, so they can't show that a crystal is stable. Against 15 or more crystals' measurements, r²SCAN's and HSE06's highest frequency was typically 2 or 3% off, more if soft. Our DFT code gives the force constants, or VASP the forces on displaced atoms, from which our own scripts take them. The scripts impose the crystal's symmetry and the acoustic sum rule, and find the modes."}, "notes": ["VASP calculated the vibrations at Γ from displacements in AM05, for the relaxed crystal."], "values": {"lowest_optical_vibration_at_Γ_in_cm⁻¹": 55, "highest_vibration_at_Γ_without_the_longitudinal_shift_in_cm⁻¹": 870}, "structure": {"origin_choice": 2, "cell": {"a": 5.452, "c": 12.1}, "sites": [["Pb", "4a", 0, 0.25, 0.125], ["Mo", "4b", 0, 0.25, 0.625], ["O", "16f", 0.1377, 0.0158, 0.706]], "relaxed_in": "AM05", "starting_structure": "a measured one from the Crystallography Open Database"}, "notes_on_the_results": {"notes": ["Optical vibrations at Γ in cm⁻¹, each with the element that has the largest share of its kinetic energy: 55 (×2, 96% Pb), 60 (43% Pb), 63 (76% Pb), 74 (56% Mo), 74 (×2, 36% Pb), 105 (×2, 50% Mo), 109 (×2, 92% O), 170 (100% O), 188 (×2, 83% O), 210 (100% O), 252 (85% O), 289 (×2, 81% O), 306 (100% O), 307 (100% O), 344 (96% O), 348 (×2, 91% O), 360 (96% O), 375 (100% O), 752 (×2, 77% O), 757 (80% O), 759 (×2, 76% O), 777 (75% O), 869 (100% O), 870 (100% O). In a polar crystal these are the transverse frequencies.", "Each element's frequency in cm⁻¹, if one of its atoms moved in every primitive cell, all in step, with the other atoms held, as a root mean square over sites and directions: Pb 62, Mo 388 and O 470. The root mean square of all the frequencies at Γ, with the three acoustic ones as zero, is 416 cm⁻¹."]}, "run_times": {"this_calculation": ["VASP, AM05 forces in one displaced cell for Γ phonons, 10 runs (12 atoms, 75 k-points): 58 s to 2.3 min each on 16 vCPUs, summing to 16 min."]}}